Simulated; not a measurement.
{"formula": "Hf2ZrCu4Si4", "space_group": "Immm", "property": "orbital make-up of the electronic states", "method": {"name": "r²SCAN, with Löwdin's projections of the states", "program": "our DFT code", "known_error": "In our tests on 61 crystals, our DFT code and VASP agreed within 0.05 eV on a centre and 1 point on a share nine times in ten, but another choice of orbitals often changes a share by 10 to 60% of itself, and typically moves a centre by 0.1 eV, or by 0.3 for an early metal's d and 0.7 for a metal's p."}, "notes": ["Our DFT code projects the states on free atoms' orbitals, made orthogonal by Löwdin's method, and our own script averages over energy, so counts and shares are approximate.", "A shell's centre is the mean energy of the middle 80% of its filled states, over all its element's atoms, and its marks are the means around their 10% and 90% points. Its count includes its share of the bonds, so a formally empty shell has one too.", "Energies are from the Fermi level, and states are counted down to −12 eV, or −17 for Hf 5d, Zr 4d and Si 3p. A shell may have gaps between its marks, so its centre is a mean and needn't be a level. Weight in a distant band can pull a mark far out, and the centre too.", "Densities of states are of both spins, and are converged to about 5%, except beside narrow peaks and in dips. Those at the Fermi level are averaged over about 0.1 eV, so beside a steep edge they take in its tail.", "The rest of the states lies in shells that aren't named, such as most elements' outer s, or in no orbital, as between the atoms. Most metals' empty p shells aren't projected on, so their neighbours' counts and shares take in part of that weight.", "These states are calculated without spin–orbit coupling, which would split Hf 5d."], "structure": {"cell": {"a": 3.9, "b": 6.353, "c": 12.98}, "sites": [["Hf", "4i", 0, 0, 0.3755], ["Zr", "2b", 0, 0.5, 0.5], ["Cu", "8l", 0, 0.1928, 0.1701], ["Si", "4g", 0, 0.3101, 0], ["Si", "4j", 0.5, 0, 0.2165]], "relaxed_in": "r²SCAN", "starting_structure": "a calculated one from the Open Quantum Materials Database"}, "values": {"filled_shells": {"Hf 5d": {"electrons_per_atom": 3.3, "centre_eV": -3.29, "lower_mark_eV": -8.1, "upper_mark_eV": -0.5}, "Zr 4d": {"electrons_per_atom": 3.3, "centre_eV": -2.65, "lower_mark_eV": -6.8, "upper_mark_eV": -0.4}, "Cu 3d": {"electrons_per_atom": 9.7, "centre_eV": -4.38, "lower_mark_eV": -5.6, "upper_mark_eV": -3.0}, "Si 3p": {"electrons_per_atom": 3.2, "centre_eV": -4.19, "lower_mark_eV": -7.3, "upper_mark_eV": -1.6}}, "states_at_the_fermi_level_per_eV_per_atom": 0.4, "mean_states_per_eV_per_atom_in_ranges_from_the_fermi_level": {"−1.5 to 0 eV": 0.28, "−0.3 to 0 eV": 0.35, "0 to 0.3 eV": 0.44, "0 to 1.5 eV": 0.37}, "shares_at_the_fermi_level_percent": {"Hf 5d": 43, "Zr 4d": 24, "Si 3p": 12, "Cu 3d": 9, "the rest": 13}, "states_at_the_fermi_level_per_eV_per_atom_of_its_element": {"Hf 5d": 0.95, "Zr 4d": 1.05, "Cu 3d": 0.096, "Si 3p": 0.13}}, "ground_state": {"method": "r²SCAN", "program": "our DFT code", "energy_above_hull_meV_per_atom": 4, "magnetic_order": "none"}, "notes_on_the_results": {"notes": ["Within 1.5 eV of the Fermi level the density of states, per eV and atom and averaged over about 0.1 eV, is highest (0.46) at +0.15 eV. Within 1.5 eV of the Fermi level it is lowest (0.17) at −0.90 eV."]}, "run_times": {"this_property": ["Our DFT code, r²SCAN single point with density of states (11 atoms, 10×10×10 k-mesh, 18×18×18 k-mesh for the density of states): 64 s on 16 vCPUs (AMD EPYC)."]}}